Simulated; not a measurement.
{"formula": "TaNb2Se4", "space_group": "C2/m", "property": "magnetic ground state among collinear orders", "method": {"name": "r²SCAN", "program": "dft", "known_error": "On metals with no moment on V to Ni or in an f shell in our tests, it told rightly whether a magnet has a net moment or is an antiferromagnet in 4 of 7, gave moments to 7 of 18 that have no magnetic order, and made weak magnets' moments several times too large. Its competing phases and elements may have used any of our builds. Put on one zero, their energies agreed within 0.13 meV per atom in nine of ten, but about one magnetic run in fifty ended in another state."}, "notes": ["The moments are spins alone, and a site's is that within a sphere whose radius is about 0.4 of its atom's shortest bond.", "The values with spin–orbit coupling rest on a further run, with no atom moved and the spins started along c. All the others leave it out.", "The magnetic orders were compared without spin–orbit coupling, which is strong on Ta, and can change which is lowest."], "caution": "Some of these results are doubtful; see the notes after them.", "values": {"magnetic_order": "antiferromagnetic", "kind_of_order_is_decided_in_this_method": true, "net_moment_μB_per_formula_unit": 0.0, "site_moments_μB": {"Ta": [0.5, -0.5]}, "with_spin_orbit": {"sizes_of_spin_moments_μB": {"Ta": 0.49}}, "without_it_on_the_same_k_points": {"sizes_of_spin_moments_μB": {"Ta": 0.53}}, "list_of_orders": [{"order": "the ground state's order (spins opposed in all of the Ta–Ta pairs at 3.43 Å, all at 6.41 Å, half at 7.25 Å and none at 7.27 Å)", "energy_meV_per_magnetic_atom": -14.2}, {"order": "spins opposed in all of the Ta–Ta pairs at 3.43 Å, half at 6.41 Å, half at 7.25 Å and half at 7.27 Å", "energy_meV_per_magnetic_atom": -13.4}, {"order": "spins opposed in all of the Ta–Ta pairs at 3.43 Å, none at 6.41 Å, half at 7.25 Å and all at 7.27 Å", "energy_meV_per_magnetic_atom": -10.2}, {"order": "spins opposed in none of the Ta–Ta pairs at 3.43 Å, none at 6.41 Å, all at 7.25 Å and none at 7.27 Å (0.4 μB on Ta)", "energy_meV_per_magnetic_atom": -7.3}, {"order": "parallel spins (0.3 μB on Ta)", "energy_meV_per_magnetic_atom": 0}]}, "structure": {"cell": {"a": 14.095, "b": 3.442, "c": 6.396, "beta": 114.59}, "sites": [["Ta", "2a", 0, 0, 0], ["Nb", "4i", 0.2573, 0, 0.33], ["Se", "4i", 0.1017, 0, 0.4435], ["Se", "4i", 0.3635, 0, 0.0273]], "relaxed_in": "r²SCAN", "starting_structure": "a calculated one from the Alexandria database"}, "ground_state": {"method": "r²SCAN", "program": "dft", "energy_above_hull_meV_per_atom": 79}, "notes_on_the_results": {"notes": ["By their coarse meshes of k-points, the list's energies can be several meV off.", "Spins are opposed in all of the Ta–Ta pairs at 3.44 Å. The spins form alternating (1 1 −1) layers, 3.0 Å apart. DFT often gives a metal weak moments that the real one lacks, so this one's may not be real.", "This is the lowest state found from eight collinear starts. The list's distances and energies, per Ta, are from rougher runs with fewer k-points, on the structure relaxed from parallel spins. With the two compared states relaxed and with the full k-points, this state lies 16.9 meV per Ta below parallel spins. The list leaves out further states, from +1.1 up."]}}